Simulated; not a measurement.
{"formula": "ScNbO4", "space_group": "P2/c", "property": "thermal expansion", "method": {"name": "the quasi-harmonic approximation to first order (Grüneisen's relation), by finite displacements in r²SCAN", "program": "The DFT code for the forces and stresses, with our own scripts for the phonons and their sums", "known_error": "In our test of r²SCAN on 31 insulators without moments, mostly simple and all bonded in three dimensions, which left out unsettled results, the mean coefficient near 300 K was typically 9% from the measured one, and nine in ten were within 20%."}, "notes": ["Wavevectors q are in the reciprocal axes of the conventional cell.", "The remaining notes are on the crystal's structure and ground state.", "In a wide-gap oxide of Ti, V, Nb, Ta, Mo or W, the gap in r²SCAN is typically 0 to 15% below the measured edge of absorption, by our tests."], "caution": "Some of these results are doubtful; see the notes after them.", "structure": {"cell": {"a": 4.821, "b": 5.689, "c": 5.093, "beta": 91.08}, "sites": [["Sc", "2e", 0, 0.1824, 0.25], ["Nb", "2f", 0.5, 0.6838, 0.25], ["O", "4g", 0.236, 0.1144, 0.5928], ["O", "4g", 0.2815, 0.3937, 0.0621]], "relaxed_in": "r²SCAN", "starting_structure": "a calculated one from the Materials Project"}, "values": {"mean_linear_expansion_at_300_K_1e-6_per_K": null}, "ground_state": {"method": "r²SCAN", "program": "dft", "energy_above_hull_meV_per_atom": 0, "magnetic_order": "none"}, "notes_on_the_results": {"notes": ["The expansion isn't settled, since its modes vary too much over the zone: a set of wavevectors and a finer one give mean linear coefficients of 4.3 and 4.1 × 10⁻⁶/K, and differ by up to 1.1 in one direction. The numbers that follow may be far off, and aren't counted as results. The phonons are frozen waves at 2 special wavevectors, in supercells of up to 48 atoms, with the crystal pulled and pushed by up to 0.8%. As a check, a set that samples the zone more coarsely (4 special wavevectors, in supercells of up to 24 atoms) gives a mean coefficient of 4.3 × 10⁻⁶/K and a mean Grüneisen parameter of 0.86, both at 300 K. In one direction the two sets' coefficients differ by up to 1.1 × 10⁻⁶/K. Both sets were chosen from the lattice alone, since none of the learned potentials could guide the choice.", "At 300 K the mean linear coefficient is 4.1 × 10⁻⁶/K: 6.1 along a, 1.7 along b and 4.7 along c. The mean coefficient is 0.7 at 100 K, 2.8 at 200 K, 4.9 at 400 K, 5.3 at 500 K, 5.7 at 700 K, 5.9 at 1000 K and 6.0 at 1300 K, and averages 5.4 from 300 to 1000 K. The modes and the stiffness are kept as at 0 K, so above 300 K a real crystal's coefficient usually rises further than these do.", "At 300 K the coefficient is the mean Grüneisen parameter, 0.82, times the heat capacity, 2.66 J/(K cm³), over three times the bulk modulus, 175.8 GPa by Reuss's bound, all at the volume that zero-point motion gives at 0 K. The first two multiply to the thermal pressure coefficient, by which the pressure rises at fixed volume: 2.19 MPa/K. The full quasi-harmonic approximation, which lets the crystal soften as it swells and here, as a simplification, takes each frequency as a straight line in the strain, gives 4.2 × 10⁻⁶/K, and in insulators tends to overshoot.", "The lowest third of the modes, at 182 cm⁻¹ on average and with 40% of their kinetic energy on O, have a Grüneisen parameter of 0.16, and add 0.3 × 10⁻⁶/K to the mean coefficient. For the middle third (346 cm⁻¹, 69% on O) those are 1.23 and 2.2, and for the highest (604 cm⁻¹, 91% on O) 1.38 and 1.6. In the coarser set of wavevectors the parameters differ from these by up to 0.10, and the frequencies by up to 2%. Modes with a negative Grüneisen parameter cancel 6% of what the rest adds. In the coarser set that share is 14%.", "In so low a symmetry the expansion's principal directions needn't be the cell's axes. The three principal coefficients are 1.7, 2.3 and 8.4 × 10⁻⁶/K at 300 K. The lowest lies at 90° to a, 0° to b and 90° to c, and the highest at 38° to a, 90° to b and 51° to c. At that rate β changes by +0.34° for each 1000 K.", "Zero-point motion changes the static crystal's volume by +0.61%, and warming to 300 K by a further +0.17%, which makes 11.73 Å³ per atom. That takes the bulk modulus from the static crystal's 178.0 GPa to 174.9. The heat capacity at 300 K is 18.8 J/(K·mol of atoms) at constant volume, and 18.8 at constant pressure.", "The calculated modes' frequencies follow, in cm⁻¹ at the volume of 0 K, with each one's Grüneisen parameter under an even pressure in brackets. At q = (0, 1/4, 1/4), which stands for 50.0% of the zone: 77 (0.07), 94 (0.36), 129 (0.09), 153 (0.42), 158 (−0.70), 177 (1.24), 192 (−0.26), 205 (−0.15), 225 (0.10), 230 (0.73), 244 (0.30), 265 (0.38), 272 (0.62), 285 (0.91), 302 (0.66), 309 (0.74), 335 (0.83), 339 (0.98), 348 (1.49), 364 (0.67), 379 (1.58), 395 (1.65), 404 (1.62), 426 (2.04), 447 (1.61), 471 (1.50), 502 (1.42), 503 (1.72), 537 (1.59), 572 (1.40), 598 (1.71), 613 (1.52), 695 (1.24), 733 (1.05), 803 (0.92), 806 (0.94). At q = (1/2, 1/4, −1/4), which stands for 50.0% of the zone: 102 (−0.16), 125 (−0.04), 133 (0.43), 146 (0.56), 171 (0.70), 176 (0.68), 189 (−0.65), 201 (−0.33), 224 (−0.75), 236 (0.38), 254 (−0.09), 256 (0.51), 275 (0.35), 282 (1.08), 294 (1.09), 299 (0.33), 329 (1.47), 333 (1.06), 350 (1.72), 355 (1.80), 369 (1.25), 410 (2.16), 417 (2.08), 432 (2.02), 446 (1.29), 457 (1.02), 474 (1.49), 504 (1.25), 537 (1.63), 555 (1.78), 593 (1.48), 614 (1.29), 667 (1.28), 760 (0.99), 792 (1.01), 810 (0.99).", "In DFT the crystal has no imaginary mode at the wavevectors that were calculated for these numbers, at the volume that it has at rest. But in the learned potentials PET-OMAD, PET-MAD and PET-OMat, which relax the structure in place of DFT, the crystal has imaginary modes of 75i, 66i and 53i cm⁻¹ at rest or under a slight strain. None of the distortions that DFT tried, which a separate search in learned potentials chose and which were frozen in with nothing relaxed, lowers its energy by as much as 0.3 meV per atom. If it has a very soft mode after all, so few wavevectors miss what that adds. Left out are defects, melting and other changes of phase, and any anharmonicity beyond the modes' shift with strain.", "A separate calculation of its harmonic spectrum, by frozen waves, found no imaginary mode at its own wavevectors."]}, "run_times": {"this_property": ["The learned potential PET-OMAD, relaxation, and quasi-harmonic phonons in supercells (12-atom unit cell): 3.0 min on 4 vCPUs (AMD EPYC).", "The learned potential PET-MAD, relaxation, and quasi-harmonic phonons in supercells (12-atom unit cell): 4.3 min on 4 vCPUs (AMD EPYC).", "The learned potential PET-OMat, relaxation, and quasi-harmonic phonons in supercells (12-atom unit cell): 3.1 min on 4 vCPUs (AMD EPYC).", "The learned potential PET-MAD, search for soft phonons and shears in small supercells, with nothing relaxed (12-atom unit cell, 8 irreducible q-points): 45 s on 4 vCPUs (AMD EPYC).", "The learned potential PET-OMat, search for soft phonons and shears in small supercells, with nothing relaxed (12-atom unit cell, 8 irreducible q-points): 32 s on 4 vCPUs (AMD EPYC).", "r²SCAN single point (24 atoms, 144 k-points): 41 s on 4 vCPUs (Intel Xeon Platinum 8175M).", "r²SCAN single point (24 atoms, 144 k-points): 5 s on 16 vCPUs (AMD EPYC).", "r²SCAN single point, 293 runs: from 5 s (12 atoms, 300 k-points) to 61 s (48 atoms, 3×3×3 k-mesh) on 16 vCPUs, summing to 1.7 h.", "r²SCAN single point, 344 runs: from 13 s (12 atoms, 160 k-points) to 79 s (24 atoms, 36 k-points) on 4 vCPUs (Intel Xeon), summing to 3.8 h.", "Together these used 43 vCPU-hours."]}}